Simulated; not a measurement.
{"formula": "TiRh3", "space_group": "Pm-3m", "property": "relaxed structure and ground state", "method": {"name": "HSEsol", "program": "dft", "in_general": "The crystal is relaxed with density functional theory in a plane-wave PAW code, using HSEsol, a hybrid of PBEsol with a quarter of exact exchange at short range, with spin. DFT starts from a learned potential's guess (PET-MAD or PET-OMat) where that lies near the starting structure, and from the starting structure too where the guess goes far. A few collinear magnetic orders are tried wherever a moment survives, and the relaxation keeps the starting symmetry unless such an order lowers it. All this is at 0 K, for perfectly ordered crystals, without zero-point energy, spin–orbit coupling, a Hubbard U or long-range dispersion forces. Here r²SCAN relaxes each crystal first and searches its magnetic orders. HSEsol then relaxes it again on a coarser k-mesh, and its energy is corrected to the usual mesh by the change that r²SCAN shows between the two. In HSE06, where we tested it, that leaves an error of about 2 meV per atom in an insulator, and up to 20 in a metal. Where both functionals give a crystal no moments and a gap of over 0.15 eV, and r²SCAN shows that the coarser mesh displaces its structure, that is corrected in the same way.", "caveats": ["HSEsol keeps HSE06's screening length, which HSE06's authors chose partly by its agreement with 13 solids' measured band gaps."]}, "notes": ["HSEsol began from r²SCAN's result, and ran on a coarser k-mesh. Its energy is corrected to the usual mesh by the change that r²SCAN shows between the two, which in a metal leaves it uncertain by 5 to 20 meV per atom."], "structure": {"cell": {"a": 3.773}, "sites": [["Ti", "1a", 0, 0, 0], ["Rh", "3c", 0, 0.5, 0.5]], "relaxed_in": "HSEsol", "starting_structure": "a measured one from the Crystallography Open Database", "before_relaxation": {"space_group": "Pm-3m", "cell": {"a": 3.822}, "sites": [["Ti", "1a", 0, 0, 0], ["Rh", "3c", 0, 0.5, 0.5]]}}, "values": {"volume_Å3_per_atom": 13.43, "density_g_per_cm3": 11.02, "formation_energy_eV_per_atom": -0.799, "band_gap_eV": 0.0, "magnetic_order": "none"}, "measured": ["Measured at an unlisted temperature: a = 3.822 Å (Transactions of the American Institute of Mining, Metallurgical and Petroleum Engineers 215, 976, 1959; COD 1537861). The relaxed volume is 3.8% smaller."], "notes_on_the_results": {"notes": ["Relaxed TiRh₃: space group Pm-3m, 4 atoms in the primitive cell, 13.43 Å³ per atom, 11.02 g/cm³", "Neighbours: Ti has 12 Rh at 2.67 Å [cuboctahedron]. Rh has 4 Ti at 2.67 Å and 8 Rh at 2.67 Å [cuboctahedron]. The shortest Ti–Ti distance is 3.77 Å.", "Formation energy: −0.799 eV per atom, from ω-Ti (space group P6/mmm, ferrimagnetic in the lowest state that our search found in HSEsol, unlike the real metal; HSEsol puts this form 27 meV per atom lower than hcp Ti) and fcc Rh (space group Fm-3m).", "Magnetism: no moments. No lower state with moments came from a search in r²SCAN, or from a start with high spins in HSEsol.", "r²SCAN had relaxed the crystal to 13.94 Å³ per atom.", "Band gap (HSEsol): none, so it is a metal."]}, "run_times": {"this_calculation": ["r²SCAN single point, 19 runs: from 4 s (4 atoms, 256 k-points, spin-polarised) to 23 s (8 atoms, 432 k-points, spin-polarised, light settings) on 4 vCPUs, summing to 2.7 min.", "r²SCAN relaxation, 2 runs (4 atoms): 5 s (686 k-points, 5 steps) and 12 s (3,456 k-points, 4 steps) on 4 vCPUs (AMD EPYC).", "HSEsol single point, 3 runs (4 atoms, 500 k-points): from 27 s to 47 s (spin-polarised) on 16 vCPUs (AMD EPYC), summing to 1.7 min.", "HSEsol relaxation (4 atoms, 500 k-points, 5 steps): 58 s on 16 vCPUs (AMD EPYC).", "Together these used 55 vCPU-minutes."]}}